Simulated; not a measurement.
{"formula": "MgZnO2", "space_group": "Pmc2_1", "property": "core-level shift in X-ray photoemission", "of": {"line": "Mg 2p", "reference": "magnesium, in space group 194"}, "method": {"name": "r²SCAN without spin–orbit coupling, with a core electron taken out of one atom in a supercell of 64 atoms, and the valence electrons relaxed (ΔSCF). Our own script subtracts the reference crystal's result", "program": "VASP 6.6.1, with our DFT code and pydefect 0.10.1 for a charged supercell's images", "known_error": "In our tests on 16 lines of oxides with a gap, 11 shifts were 0.4 to 1.5 eV above the measured ones, by 1.1 on average, and the others, which were Ti's and those of the narrow-gap Bi₂O₂Se, were up to 0.8 below them."}, "notes": ["The hole leaves the supercell charged. The screening part includes a correction of +0.67 eV for its periodic images, with the electrons' permittivity of 3.3 to 3.4 that our DFT code gives in r²SCAN.", "Where Mg is bonded to oxygen or fluorine, as here, its line is less sure than usual. In our tests on oxides, a second code's shifts differed from VASP's by 0.3 to 0.5 eV.", "Counted from the valence band's top, as the known error's measurements of such crystals are too, a shift tells as much of that top as of the atom's charge. Counted from the Fermi level, as most spectra are, the line would lie higher by up to that top's real distance from the conduction band. The top is r²SCAN's, whose error differs between kinds of state, so a small shift between two crystals with unlike tops may be the functional's.", "A positive shift is a higher binding energy than the reference's. The initial-state part is from the level's depth in the ground state, and the screening part is positive where the hole is screened less well than in the reference. Satellites, vibrations and surfaces are left out.", "The level's depth is from the crystal's own cell, and the screening part from two runs of the supercell with the same settings, with the hole and without. There the hole's atom is a species of its own, and the others may have softer PAW files.", "The reference was calculated at its measured structure.", "The remaining notes are on the crystal's structure and ground state.", "The gap in r²SCAN is typically 20 to 30% too narrow, by our tests."], "structure": {"cell": {"a": 3.265, "b": 5.614, "c": 5.153}, "sites": [["Mg", "2a", 0, 0.1706, 0], ["Zn", "2b", 0.5, 0.3329, 0.5002], ["O", "2a", 0, 0.1638, 0.6163], ["O", "2b", 0.5, 0.3324, 0.1146]], "relaxed_in": "r²SCAN", "starting_structure": "an ordered model of a disordered alloy, made by putting other elements into a structure from the Materials Project or the Crystallography Open Database and relaxing it with the learned potential PET-OMat"}, "values": {"binding_energy_from_the_valence_band_top_eV": 47.64, "binding_energy_shift_eV": -1.86, "initial_state_part_eV": -4.11, "screening_part_eV": 2.24, "counted_from": "the valence band's top", "reference_counted_from": "the Fermi level"}, "ground_state": {"method": "r²SCAN", "program": "our DFT code", "energy_above_hull_meV_per_atom": 51, "magnetic_order": "none"}, "run_times": {"this_property": ["Our DFT code, r²SCAN DFPT permittivity and Born charges with their ground state (8 atoms, 180 k-points, further k-points of its own for the field's response): 11 s on 16 vCPUs (AMD EPYC).", "pydefect, image-charge correction: 2 s on 4 vCPUs (Intel Xeon).", "Its runs, timed or not, include those on its reference."]}}